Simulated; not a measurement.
{"formula": "NaCaPaO4", "space_group": "Imma", "property": "effective masses", "method": {"name": "r²SCAN without spin–orbit coupling or phonons, as the bare bands' conductivity masses, averaged over each edge's carriers at 300 K", "program": "The DFT code and BoltzTraP2 26.3.1"}, "notes": ["A carrier's mass is the harmonic mean over directions.", "The distance to the next band is the least at one k-point, among the states within 0.1 eV of the edge.", "In reality an actinide's 5f bands are much changed by spin–orbit coupling and by correlation, which are left out, so the figures for any edge that is made of them are only a rough guide.", "Coordinates of k are in the reciprocal axes of the conventional cell.", "The remaining notes are on the crystal's structure and ground state.", "Few compounds of Pa have been made, so a missing competing phase is likelier than usual.", "Where empty 5f levels set the gap, that in r²SCAN can be far narrower than a hybrid functional's, and we haven't tested it against measurement.", "With spin–orbit coupling a gap in r²SCAN is usually too narrow, so it needn't be nearer the real one than the gap without."], "caution": "Some of these results are doubtful; see the notes after them.", "structure": {"cell": {"a": 6.774, "b": 7.12, "c": 9.643}, "sites": [["Na", "4e", 0, 0.25, 0.6416], ["Ca", "4c", 0.25, 0.25, 0.25], ["Pa", "4a", 0, 0, 0], ["O", "8h", 0, 0.0257, 0.2149], ["O", "8i", 0.2048, 0.25, 0.0055]], "relaxed_in": "r²SCAN", "starting_structure": "a calculated one from the Alexandria database"}, "values": {"electron_mass_mₑ": 9.1, "electron_masses_by_direction_mₑ": {"along b": 3.6, "along c": 38, "along a": 43}, "electron_density_of_states_mass_mₑ": 9.6, "effective_density_of_conduction_states_at_300_K_per_cm3": 7.4e+20, "conduction_bottom_at": "zone-boundary point k = (0, 0, 1)", "distance_to_the_next_conduction_band_eV": 0.18, "hole_mass_mₑ": 3.9, "hole_masses_by_direction_mₑ": {"along c": 2.2, "along a": 6.3, "along b": 6.9}, "hole_density_of_states_mass_mₑ": 5.8, "effective_density_of_valence_states_at_300_K_per_cm3": 3.5e+20, "valence_top_at": "zone-boundary point k = (0, 0.5, 0.5)", "distance_to_the_next_valence_band_eV": 0.14}, "ground_state": {"method": "r²SCAN", "program": "dft", "energy_above_hull_meV_per_atom": 72, "magnetic_order": "none"}, "notes_on_the_results": {"on_the_method": {"known_error": "We have no test on bands as narrow as its electrons' and holes', whose masses depend strongly on the functional, and whose real carriers often hop as small polarons."}}, "run_times": {"this_property": ["r²SCAN single point with band energies (14 atoms, 48 k-points, bands at 46 k-points): 12 s on 4 vCPUs (AMD EPYC).", "r²SCAN single point with band energies, 4 runs (14 atoms, 48 k-points): from 6 s (bands at 125 k-points) to 27 s (bands at 320 k-points) on 16 vCPUs, summing to 68 s.", "BoltzTraP2, band interpolation and Boltzmann transport (14 atoms, 8 bands, 383 irreducible k-points): 9 s on 4 vCPUs (AMD EPYC).", "Together these used 20 vCPU-minutes."]}}